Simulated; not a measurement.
{"material": "Cmcm Pd₃Te₂(010) on Fm-3m Pd(100)", "family": "joints between two conductors", "design": {"substrate": "Pd", "film": "Pd3Te2", "fit": 1}, "method": "One abrupt interface between two stoichiometric slabs in vacuum, at 0 K, with the film strained to the substrate. Indices are on the axes of each space group's standard setting. Each crystal was relaxed beforehand in r²SCAN+rVV10 in VASP. The learned potential PET-MAD ranked its faces and endings, and with D3 chose the arrangement, and but for magnetic metals and some other magnets set the film's thinning and inner displacements and each slab's far face, which DFT holds as they are. r²SCAN+rVV10 in our DFT code (PAW, 480 eV, dipole correction) relaxed up to 6 Å on each side of the interface, and the same atoms of each slab alone, for up to three pairs of endings. The values are those of the pair with the highest work of separation less the cost of its two cuts, which is the potential's less what the bare slabs gain in DFT.", "check_against_measurements": {"summary": "The works were compared with published values for 30 pairs. The 6 pairs of solid elements, whose values rest on estimated surface energies, were 0.27 J/m² off (root mean square), but the 24 of a metal on a carbide, nitride or boride, mostly measured as liquid drops and then raised by 28% (the median by which the solid metals' calculated surface energies exceed their liquids' measured surface tensions), were 1.3 J/m² too high on average, and their differences hardly beat predicting none (1.15 against 1.26 J/m²). The work functions of 41 faces, nearly all of elements, were 0.31 eV off, and 0.11 eV too low on average. Works between other compounds, and the distance, are unchecked. About a fifth of the library was added after this comparison: most of its magnets, ordered alloys and semimetals, every crystal of over 24 atoms, and those with Pr, Nd or a noble gas.", "properties": {"work of separation": {"bar": "missed, with an error in a change of 1.18 J/m², against a bar of 0.45 and 1.44 for predicting no change", "least_change_taken_as_resolved": "1.45 J/m²"}, "contact potential": {"bar": "missed, with an error in a change of 0.41 eV, against a bar of 0.30 and 0.82 for predicting no change", "least_change_taken_as_resolved": "0.45 eV"}}}, "warnings": ["Nothing tests how far the two crystals would react in time, or whether this interface could be grown. Other faces, endings or oxygen contents can give very different values."], "substrate": {"formula": "Pd", "space_group": "Fm-3m", "lattice_lengths_A": [3.897, 3.897, 3.897], "face": "(100)", "cells_in_the_ending": 1, "outer_planes_before_relaxing": "Pd, Pd at 1.9 Å", "bare_work_function_eV": 5.19}, "film": {"formula": "Pd3Te2", "space_group": "Cmcm", "lattice_lengths_A": [3.875, 12.691, 7.969], "face": "(010)", "cells_in_the_ending": 1, "outer_planes_before_relaxing": "Pd, Te₂ at 0.4 Å, Pd at 0.8 Å, Pd₂ at 2.5 Å", "on_the_relaxed_bare_face": "each element's outermost atom lies at a depth of 0.0 Å for Te and 0.0 Å for Pd", "note": "The lattice lengths are the unstrained crystal's, and the bare levels the strained film's.", "bare_work_function_eV": 4.94}, "fit": "1 cell of Pd₃Te₂(010) on 4 of Pd(100), with [100] along [001], in 30.4 Å² and 44 atoms; the film is strained by +0.6% and −2.2% in the plane and +1.0% along its normal", "values": {"work_of_separation_J_per_m2": 3.11, "shortest_distance_across_A": 2.64, "contact_potential_eV": -0.25}, "standard_errors": {}, "definitions": {"work_of_separation_J_per_m2": "The energy to part the interface into two relaxed slabs, with the film still strained.", "shortest_distance_across_A": "The shortest distance between an atom of the substrate and one of the film.", "contact_potential_eV": "The film's work function less the substrate's, on the bare faces that join."}, "search": ["the learned potential PET-MAD, with D3's dispersion, relaxed 30 placings of 3 pairs of endings, and has a work of separation of 3.09 J/m² for this one", "Pd₃Te₂ ends, before relaxing and in one cell of its face, in Pd, Te₂ at 0.4 Å, Pd at 0.8 Å, Pd₂ at 2.5 Å"], "other_endings": ["in the same DFT with Pd₃Te₂ ending in Pd₂, Te₂ at 1.1 Å, Pd₂ at 2.2 Å, which ranks 0.37 J/m² behind: contact potential −0.44 eV and work of separation 2.76 J/m², with a bare work function of 4.75 eV for Pd₃Te₂ and Te–Pd nearest across (its joined cell's furthest atom, of Pd, moved 0.23 Å)", "in the same DFT with Pd₃Te₂ ending in Te, Pd₂ at 1.2 Å, Pd at 2.9 Å (the cut goes through a plane of Te₂, and leaves it partly filled, with Te), which ranks 0.73 J/m² behind: contact potential −0.18 eV and work of separation 2.45 J/m², with a bare work function of 5.01 eV for Pd₃Te₂ and Te–Pd nearest across (its joined cell's furthest atom, of Te, moved 0.57 Å)"], "bonding": "shortest distance across 2.64 Å (Te–Pd, the film's atom first); contacts within 1.17 times their covalent radii and 0.7 Å of both atoms' shortest: Te–Pd 26.3 per nm² at 2.64–2.77 Å, Pd–Pd 26.3 per nm² at 2.80–3.19 Å", "structure": {"cell_A": [[2.756, 2.756, 0.0], [-5.512, 5.512, 0.0], [0.0, 0.0, 35.84]], "symbols": "Pd Pd Pd Pd Pd Pd Pd Pd Pd Pd Pd Pd Pd Pd Pd Pd Pd Pd Pd Pd Pd Pd Pd Pd Pd Pd Te Te Pd Pd Pd Te Te Pd Pd Pd Te Te Pd Pd Pd Te Te Pd", "substrate_atoms": 24, "positions_from_the_learned_potential_A": [[-1.38, 4.13, 6.83], [-2.75, 2.76, 8.75], [-1.38, 4.13, 10.68], [-2.75, 2.76, 12.61], [-1.37, 4.13, 14.55], [0.0, 5.51, 16.62], [-4.13, 4.13, 6.83], [-2.75, 5.51, 8.75], [-4.13, 4.13, 10.68], [-2.75, 5.51, 12.61], [-4.11, 4.11, 14.55], [-2.72, 5.48, 16.52], [-4.13, 6.89, 6.83], [-5.51, 5.51, 8.75], [-4.13, 6.89, 10.68], [-2.75, 8.27, 12.61], [-4.13, 6.89, 14.53], [-2.76, 8.25, 16.46], [-1.38, 1.38, 6.83], [0.0, 2.76, 8.75], [-1.38, 1.38, 10.68], [0.0, 2.76, 12.61], [-1.4, 1.4, 14.55], [-0.03, 2.78, 16.52], [-2.24, 5.23, 29.01], [-0.25, 3.25, 29.01], [-4.0, 6.99, 28.44], [-2.63, 2.86, 28.13], [-4.4, 4.63, 27.04], [-0.86, 1.09, 27.04], [-2.62, 2.86, 25.46], [0.14, 2.84, 25.02], [-2.63, 5.63, 25.02], [-5.38, 5.61, 24.54], [-3.64, 3.86, 22.97], [-1.62, 1.84, 22.97], [-5.36, 5.64, 21.88], [-1.26, 4.22, 21.72], [-2.93, 5.98, 20.75], [0.5, 2.55, 20.76], [-1.39, 4.1, 19.02], [1.38, 4.1, 18.43], [-1.38, 6.87, 18.44], [-4.15, 6.85, 18.49]], "relaxed_positions_A": [[-1.38, 4.13, 6.83], [-2.75, 2.76, 8.75], [-1.38, 4.13, 10.68], [-2.75, 2.76, 12.61], [-1.37, 4.13, 14.59], [0.01, 5.51, 16.65], [-4.13, 4.13, 6.83], [-2.75, 5.51, 8.75], [-4.13, 4.13, 10.68], [-2.75, 5.51, 12.62], [-4.1, 4.11, 14.58], [-2.74, 5.49, 16.53], [-4.13, 6.89, 6.83], [-5.51, 5.51, 8.75], [-4.13, 6.89, 10.68], [-2.75, 8.27, 12.62], [-4.13, 6.89, 14.55], [-2.76, 8.26, 16.47], [-1.38, 1.38, 6.83], [0.0, 2.76, 8.75], [-1.38, 1.38, 10.68], [0.0, 2.76, 12.62], [-1.4, 1.41, 14.58], [-0.01, 2.77, 16.53], [-2.25, 5.22, 29.06], [-0.27, 3.24, 29.05], [-4.02, 6.98, 28.48], [-2.64, 2.85, 28.17], [-4.41, 4.63, 27.08], [-0.87, 1.08, 27.08], [-2.64, 2.86, 25.5], [0.13, 2.84, 25.07], [-2.65, 5.62, 25.07], [-5.4, 5.61, 24.59], [-3.67, 3.85, 23.01], [-1.65, 1.83, 23.01], [-5.35, 5.66, 21.92], [-1.3, 4.2, 21.75], [-2.93, 6.01, 20.83], [0.51, 2.56, 20.83], [-1.38, 4.11, 19.07], [1.36, 4.11, 18.44], [-1.39, 6.87, 18.44], [-4.16, 6.85, 18.52]], "largest_force_eV_per_A": 0.014}, "run_times": ["structure search with the learned potential PET-MAD and D3 (44 atoms): 106 s on 16 vCPUs (AMD EPYC).", "r²SCAN+rVV10 relaxation of a slab in our DFT code, 7 runs (20 to 44 atoms): 22 to 99 s each on 16 vCPUs (AMD EPYC, Intel Xeon).", "r²SCAN+rVV10 single point of a slab in our DFT code, 7 runs (20 to 44 atoms): 22 to 124 s each on 16 vCPUs (AMD EPYC, Intel Xeon)."]}